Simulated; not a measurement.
{"formula": "CoAgZn2", "space_group": "P4/mmm", "property": "plasma frequency and Fermi velocity", "method": {"name": "r²SCAN", "program": "The DFT code and BoltzTraP2 26.3.1", "known_error": "In our tests on 28 metals, its plasma frequencies missed the measured ones by 13% in the median and were mostly too high, most of all in the magnets Fe and FeSn, at 1.7 and 2.6 times the measured."}, "notes": ["BoltzTraP2 interpolated the bands from 180 irreducible k-points. The sums over the Fermi surface are at 300 K, without spin–orbit coupling. The plasma frequency is Drude's, unscreened. All electrons are taken to have one mean free path λ, which isn't calculated. Correlations that make electrons heavier are left out.", "These are the figures of the magnetic order that is given, and can change much with that order.", "The remaining notes are on the crystal's structure and ground state.", "r²SCAN puts the magnetic metals Cr, Fe and Co too low in energy beside many of their compounds, so one that has been made can seem unstable, most of all where that element is among its competing phases.", "r²SCAN can give a metal moments that are too large, or that the real one lacks, and can choose the wrong order."], "values": {"plasma_frequency_eV": 5.24, "rms_fermi_velocity_1e5_m_per_s": 7.35, "resistivity_times_mean_free_path_1e-16_ohm_m2": 14.5, "lowest_plasma_frequency_eV": 3.98, "highest_plasma_frequency_eV": 5.77, "resistivity_times_mean_free_path_along_best_axis_1e-16_ohm_m2": 12.3, "resistivity_times_mean_free_path_along_worst_axis_1e-16_ohm_m2": 23.0}, "structure": {"cell": {"a": 2.961, "c": 6.263}, "sites": [["Co", "1a", 0, 0, 0], ["Ag", "1b", 0, 0, 0.5], ["Zn", "2h", 0.5, 0.5, 0.2157]], "relaxed_in": "r²SCAN", "starting_structure": "a calculated one from the Alexandria database"}, "ground_state": {"method": "r²SCAN", "program": "dft", "energy_above_hull_meV_per_atom": 52, "magnetic_order": "antiferromagnetic"}, "notes_on_the_results": {"notes": ["The plasma frequency is 5.77 eV in the ab plane and 3.98 along c, with a root mean square of 5.24. On their own k-mesh, these sums have 0.27 states per eV and atom at the Fermi level.", "The resistivity times λ is 12.3 × 10⁻¹⁶ Ω m² in the ab plane and 23.0 along c, with a harmonic mean of 14.5."]}, "run_times": {"this_property": ["r²SCAN single point with band energies, 3 runs (8 atoms, 810 k-points, spin-polarised): from 12 s (bands at 75 k-points) to 25 s (bands at 320 k-points) on 16 vCPUs (AMD EPYC), summing to 49 s.", "BoltzTraP2, band interpolation and Boltzmann transport, 2 runs (8 atoms, 10 bands): 13 s (75 irreducible k-points) and 18 s (180 irreducible k-points) on 4 vCPUs (AMD EPYC).", "Together these used 15 vCPU-minutes."]}}